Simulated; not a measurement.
{"formula": "Cd12Ge17B8O58", "space_group": "P-4", "property": "an insulator's quasiparticle gap, as photoemission measures it", "method": {"name": "G₀W₀, starting from the crystal as relaxed in r²SCAN", "program": "dft", "settings": {"start": "PBE"}, "as_run": ["G₀W₀ from PBE, by the DFT code, on the structure that r²SCAN relaxed in the DFT code, with the screening's full dependence on frequency and without spin–orbit coupling or phonons."], "by_quantity": ["band gap, least direct gap: G₀W₀ from PBE"], "in_general": "One step of many-body perturbation theory corrects a starting functional's band edges for screened exchange and correlation. Excitons, phonons and spin–orbit coupling, which usually lower absorption edges, are left out. Started from r²SCAN it averaged 0.1 eV above 24 simple solids' measured gaps, and started from HSE06 0.3, scattering by 0.2. From r²SCAN, shallow filled d levels left gaps too narrow, by 1.4 eV in CuCl and 0.5 in ZnO, probably partly because our basis is incomplete. The DFT code calculates the quasiparticle levels. Our own scripts extrapolate them in plane waves and k-points, interpolate the corrections onto the crystal's denser bands, and for heavy atoms may estimate spin–orbit coupling from its effect in r²SCAN.", "caveats": ["One step of GW depends on its start. From PBE it usually leaves gaps too narrow, most with shallow filled d levels, or where it more than doubles PBE's gap."]}, "notes": ["G₀W₀ from PBE, by the DFT code, on the structure that r²SCAN relaxed in the DFT code, with the screening's full dependence on frequency and without spin–orbit coupling or phonons."], "caution": "Some of these results are doubtful; see the notes after them.", "structure": {"cell": {"a": 14.967, "c": 4.707}, "sites": [["Cd", "4h", 0.0108, 0.3244, 0.4862], ["Cd", "4h", 0.1067, 0.8536, 0.4889], ["Cd", "4h", 0.2459, 0.6387, 0.4981], ["Ge", "1a", 0, 0, 0], ["Ge", "4h", 0.1042, 0.514, 0.9999], ["Ge", "4h", 0.1916, 0.2832, 0.0001], ["Ge", "4h", 0.2166, 0.4228, 0.4982], ["Ge", "4h", 0.3553, 0.463, 0.9926], ["B", "4h", 0.0272, 0.185, 0.9605], ["B", "4h", 0.1185, 0.708, 0.9735], ["O", "2g", 0, 0.5, 0.1769], ["O", "4h", 0.0219, 0.0952, 0.7983], ["O", "4h", 0.0343, 0.1784, 0.2562], ["O", "4h", 0.0506, 0.7666, 0.848], ["O", "4h", 0.1019, 0.6183, 0.8302], ["O", "4h", 0.1066, 0.2278, 0.8145], ["O", "4h", 0.1128, 0.433, 0.731], ["O", "4h", 0.1216, 0.7068, 0.273], ["O", "4h", 0.1429, 0.3493, 0.2668], ["O", "4h", 0.1859, 0.52, 0.2682], ["O", "4h", 0.2053, 0.7382, 0.835], ["O", "4h", 0.2568, 0.3291, 0.7271], ["O", "4h", 0.2813, 0.5033, 0.7277], ["O", "4h", 0.3127, 0.3943, 0.2622], ["O", "4h", 0.3993, 0.5585, 0.1639]], "relaxed_in": "r²SCAN", "starting_structure": "a measured one from the Crystallography Open Database"}, "values": {"band_gap_by_G₀W₀_from_PBE_in_eV": 4.18, "least_direct_gap_by_G₀W₀_from_PBE_in_eV": 4.37, "excess_of_the_least_direct_gap_over_the_band_gap_by_G₀W₀_from_PBE_in_eV": 0.19}, "notes_on_the_results": {"notes": ["Band gap by G₀W₀: 4.18 eV, indirect, from Z to Γ. The least direct gap is 4.37 eV, at Γ.", "In PBE, G₀W₀'s two edge states lie 2.15 eV apart. With bare exact exchange in place of PBE's exchange and correlation they would lie 12.0 eV apart, so screening takes back 7.8 eV. The quasiparticles' weights Z are 0.77 at the top and 0.83 at the bottom.", "Convergence: 6 k-points, with the screening and the empty bands cut off at 100 eV, give an unconverged 3.84 eV. Extrapolating the mesh, from 4 and 6 points, changes that by −0.01 eV. Extrapolating the basis, by runs with harder PAW files and cutoffs of up to 220 eV on a coarser mesh, and by a remainder that is fitted to higher cutoffs in small cells, changes it by +0.35 eV. An edge lies between the mesh's points, where the correction is interpolated. The numerical error is about ±0.07 eV, mostly from the basis."], "on_the_method": {"caveats": ["An edge lies between the mesh's points, where the correction is interpolated. The numerical error is about ±0.07 eV, mostly from the basis."], "uncertainty_of_the_calculation": {"band gap": "0.07 eV"}}}, "run_times": {"this_calculation": ["G₀W₀@PBE quasiparticle energies with their ground state, 5 runs (95 atoms): from 31 min (4 k-points, 2,819 bands, 100 eV screening cutoff) to 2.1 h (2 k-points, 8,238 bands, 220 eV screening cutoff) on 60 vCPUs (AMD EPYC), summing to 5.0 h.", "G₀W₀@PBE quasiparticle energies with their ground state (95 atoms, 2 k-points, 2,819 bands, 100 eV screening cutoff): 21 min on 16 vCPUs (Intel Xeon).", "G₀W₀@PBE quasiparticle energies with their ground state, out of memory (95 atoms, 2 k-points, 260 eV screening cutoff): 4 s on 60 vCPUs (AMD EPYC).", "r²SCAN single point with band energies, 2 runs (95 atoms, 12 k-points): 40 s (bands at 3 k-points) and 51 s (bands at 1 k-point) on 16 vCPUs.", "r²SCAN+SOC single point with band energies (95 atoms, 12 k-points, with a search for the band edges over many further k-points): 7.0 min on 16 vCPUs (AMD EPYC).", "Together these used 311 vCPU-hours."]}}